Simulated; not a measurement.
{"formula": "PuGe3", "space_group": "Pm-3m", "property": "orbital make-up of the electronic states", "method": {"name": "r²SCAN, with Löwdin's projections of the states", "program": "our DFT code", "known_error": "In our tests on 61 crystals, our DFT code and VASP agreed within 0.05 eV on a centre and 1 point on a share nine times in ten, but another choice of orbitals often changes a share by 10 to 60% of itself, and typically moves a centre by 0.1 eV, or by 0.3 for an early metal's d and 0.7 for a metal's p."}, "notes": ["Our DFT code projects the states on free atoms' orbitals, made orthogonal by Löwdin's method, and our own script averages over energy, so counts and shares are approximate.", "A shell's centre is the mean energy of the middle 80% of its filled states, over all its element's atoms, and its marks are the means around their 10% and 90% points. Its count includes its share of the bonds, so a formally empty shell has one too.", "Energies are from the Fermi level, and states are counted down to −12 eV, or −17 for Pu 6d, Ge 4s and Ge 4p. A shell may have gaps between its marks, so its centre is a mean and needn't be a level. Weight in a distant band can pull a mark far out, and the centre too.", "In reality the 5f states of Pu are much changed by spin–orbit coupling and by correlation, which are left out, so their figures are only a rough guide.", "Densities of states are of both spins, and are converged to about 5%, except beside narrow peaks and in dips. Those at the Fermi level are averaged over about 0.1 eV, so beside a steep edge they take in its tail.", "The rest of the states lies in shells that aren't named, such as most elements' outer s, or in no orbital, as between the atoms. Most metals' empty p shells aren't projected on, so their neighbours' counts and shares take in part of that weight.", "The d shell of Pu is wide enough to take in part of the neighbours' states, so its weight in the filled states and at the Fermi level can be too high.", "The remaining notes are on the crystal's structure and ground state.", "A partly filled 5f shell has several states in r²SCAN, and a calculation can end in one that is up to 0.1 eV per atom above the lowest, with another gap and another ranking of the magnetic orders. In our tests, r²SCAN's volumes for metals with moments on plutonium ran from 6% too small to 10% too large.", "The ground state's moments on plutonium are the spins alone, without the orbital moments that spin–orbit coupling brings. The real moments on plutonium, and their order, may be quite different, and in many such metals they vanish.", "DFT can miss strong correlation in the 5f bands of plutonium, so the real states at the Fermi level may be quite different.", "r²SCAN can give a metal moments that are too large, or that the real one lacks, and can choose the wrong order."], "caution": "The crystal's structure or ground state is in some doubt; see the notes after the results.", "structure": {"cell": {"a": 4.257}, "sites": [["Pu", "1a", 0, 0, 0], ["Ge", "3c", 0, 0.5, 0.5]], "relaxed_in": "r²SCAN", "starting_structure": "a calculated one from the Materials Project"}, "values": {"filled_shells": {"Pu 6d": {"electrons_per_atom": 2.8, "centre_eV": -4.5, "lower_mark_eV": -9.6, "upper_mark_eV": -1.1}, "Pu 5f": {"electrons_per_atom": 5.5, "centre_eV": -0.92, "lower_mark_eV": -1.9, "upper_mark_eV": -0.3}, "Ge 4s": {"electrons_per_atom": 1.3, "centre_eV": -8.17, "lower_mark_eV": -10.9, "upper_mark_eV": -3.6}, "Ge 4p": {"electrons_per_atom": 2.3, "centre_eV": -3.13, "lower_mark_eV": -8.0, "upper_mark_eV": -0.8}}, "states_at_the_fermi_level_per_eV_per_atom": 0.79, "mean_states_per_eV_per_atom_in_ranges_from_the_fermi_level": {"−1.5 to 0 eV": 1.13, "−0.3 to 0 eV": 0.7, "0 to 0.3 eV": 0.74, "0 to 1.5 eV": 0.68}, "shares_at_the_fermi_level_percent": {"Pu 5f": 60, "Ge 4p": 26, "Pu 6d": 7, "Ge 4s": 5, "the rest": 2}, "states_at_the_fermi_level_per_eV_per_atom_of_its_element": {"Pu 6d": 0.23, "Pu 5f": 1.91, "Ge 4s": 0.051, "Ge 4p": 0.27}}, "ground_state": {"method": "r²SCAN", "program": "our DFT code", "energy_above_hull_meV_per_atom": 16, "magnetic_order": "antiferromagnetic"}, "notes_on_the_results": {"notes": ["Within 1.5 eV of the Fermi level the density of states, per eV and atom and averaged over about 0.1 eV, is highest (1.97) at −0.80 eV. It stays above half of that from −1.38 to −0.63 eV. Within 1.5 eV of the Fermi level it is lowest (0.51) at the upper end of that range.", "The remaining notes are on the crystal's structure and ground state.", "Learned potentials relaxed some other structures of this formula and put them higher, and DFT didn't calculate them, so one may still be lower.", "In its magnetic order, a distortion strains the crystal by up to 1.4%, which is averaged out in the structure that is given."]}, "run_times": {"this_property": ["Our DFT code, r²SCAN single point with density of states (8 atoms, 288 k-points, 1,815-point k-mesh for the density of states, spin-polarised): 34 s on 16 vCPUs (AMD EPYC)."]}}